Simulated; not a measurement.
{"material": "WSeTe on WSi₂N₄", "family": "stacked monolayers of unlike semiconductors", "design": {"first": "WSi2N4", "second": "WSeTe"}, "what": "The band offsets of one monolayer on another. The barrier for an electron is the second sheet's conduction edge less the first's, and for a hole the first's valence edge less the second's. Where a sheet's two faces are of different elements, the one named last faces the other sheet. A polar sheet's free structure may be given either way up. No sheet's stability was tested. Structures are Cartesian, in Å.", "method": "Each free sheet is relaxed in r²SCAN+rVV10 within its structure type, after a rough relaxation in PBEsol. Its band edges against the vacuum are HSE06's, with r²SCAN's shift by spin–orbit coupling. A slightly strained common cell, relaxed in r²SCAN+rVV10, adds the dipole that joining makes. It stands for a twisted or incommensurate stack, on which the spacing and binding depend. The sheets' mixing of states and screening of each other are left out, as are excitons, and an alloy is one ordered cell. All is in VASP, without spin polarisation.", "check_against_measurements": {"summary": "No barrier for electrons was scored against a measurement in this family. Five between dichalcogenides of Mo, W or Pt were missed by 0.07 eV on average (Baranowski 2017, Li 2021, Catanzaro 2023, Zhao 2024, Zhang 2025). The one that was found for another sheet, from MoS₂ into BN, is converted from two measurements for holes that disagree (Xing 2020, Huberich 2026), and the calculation is 1.3 eV under their mean. The barrier for holes failed its check, mostly through doubtful measurements that it missed by up to 2.8 eV, as from WSe₂ into SnS₂ (Zribi 2019). It was 0.4 to 0.5 eV too small into BN from three dichalcogenides (Ulstrup 2019, Sushko 2020, Magorrian 2022), and 0.4 too large from MoSe₂ into PbI₂ (Xiao 2020). From WS₂ into GaS it is 0.97 eV, against 0.58 for stoichiometric GaS and 0.92 for a sulphur-poor film (Lu 2021). The least change below is a guess from those misses. No binding energy was checked.", "properties": {"barrier for electrons": {"bar": "unchecked", "least_change_taken_as_resolved": "0.6 eV"}}, "failed": {"barrier for holes": "an error in a change of 1.12 eV, against a bar of 0.35 and 1.07 for predicting no change, mostly through three doubtful measurements among nine"}}, "caution": "Some of these results are doubtful; see the notes after them.", "first": {"name": "WSi2N4", "formula": "WSi2N4", "structure_type": "seven planes, like MoSi₂N₄", "edges_against_the_facing_vacuum_eV": {"r2SCAN": {"valence": -5.199, "conduction": -2.913}, "HSE06": {"valence": -5.583, "conduction": -2.824}, "HSE06_with_spin_orbit_shift": {"valence": -5.598, "conduction": -2.868}}, "edges_in_this_cell's_zone": ["Γ", "K"], "gap_eV": 2.73, "least_direct_gap_eV": 2.76, "vacuum_rise_from_far_to_facing_side_eV": 0.0, "before_relaxing": {"symbols": ["N", "Si", "N", "W", "N", "Si", "N"], "cell": [[2.9484, 0.0, 0.0], [-1.4742, 2.553389, 0.0], [0.0, 0.0, 21.318539]], "positions": [[1.4742, 0.85113, 7.0], [0.0, 1.70226, 7.643982], [0.0, 1.70226, 9.463982], [0.0, 0.0, 10.659269], [0.0, 1.70226, 11.854557], [0.0, 1.70226, 13.674557], [1.4742, 0.85113, 14.318539]]}, "relaxed": {"symbols": ["N", "Si", "N", "W", "N", "Si", "N"], "cell": [[2.895136, 0.0, 0.0], [-1.447568, 2.507261, 0.0], [0.0, 0.0, 20.969224]], "positions": [[1.447568, 0.835754, 7.0], [0.0, 1.671507, 7.492922], [0.0, 1.671507, 9.227917], [0.0, -0.0, 10.484612], [0.0, 1.671507, 11.741307], [0.0, 1.671507, 13.476302], [1.447568, 0.835754, 13.969224]]}}, "second": {"name": "WSeTe", "formula": "WTeSe", "structure_type": "trigonal prisms, like MoS₂", "edges_against_the_facing_vacuum_eV": {"r2SCAN": {"valence": -4.731, "conduction": -3.255}, "HSE06": {"valence": -4.903, "conduction": -3.104}, "HSE06_with_spin_orbit_shift": {"valence": -4.648, "conduction": -3.154}}, "edges_in_this_cell's_zone": ["K", "K"], "gap_eV": 1.493, "least_direct_gap_eV": 1.493, "vacuum_rise_from_far_to_facing_side_eV": -0.772, "before_relaxing": {"symbols": ["Se", "W", "Te"], "cell": [[3.3667, 0.0, 0.0], [-1.68335, 2.915648, 0.0], [0.0, 0.0, 17.626594]], "positions": [[-0.0, 1.943765, 7.0], [0.0, 0.0, 8.681272], [-0.0, 1.943765, 10.626594]]}, "relaxed": {"symbols": ["Se", "W", "Te"], "cell": [[3.420132, 0.0, 0.0], [-1.710066, 2.961921, 0.0], [0.0, 0.0, 17.471381]], "positions": [[-0.0, 1.974614, 7.0], [-0.0, 0.0, 8.614194], [-0.0, 1.974614, 10.471381]]}}, "alignment": "type I, with both carriers lowest in WSeTe", "barriers_from_first_into_second_eV": {"electron": -0.142, "hole": -1.095}, "stack": {"principal_strains": [[0.0116, 0.0116], [-0.0112, -0.0112]], "spacing_A": 3.562, "rigid_binding_meV_per_A2": 19.41, "rise_of_second_sheet_by_the_dipole_eV": 0.145, "before_relaxing": {"symbols": ["N", "Si", "N", "W", "N", "Si", "N", "N", "Si", "N", "W", "N", "Si", "N", "N", "Si", "N", "W", "N", "Si", "N", "N", "Si", "N", "W", "N", "Si", "N", "Se", "W", "Te", "Se", "W", "Te", "Se", "W", "Te"], "cell": [[5.857438, 0.0, 0.0], [-2.928719, 5.07269, 0.0], [0.0, 0.0, 27.725605]], "positions": [[1.464359, 0.845449, 7.0], [-0.0, 1.690896, 7.492922], [-0.0, 1.690896, 9.227917], [0.0, 0.0, 10.484612], [-0.0, 1.690896, 11.741307], [-0.0, 1.690896, 13.476302], [1.464359, 0.845449, 13.969224], [-0.0, 3.381793, 7.0], [-1.46436, 4.227241, 7.492922], [-1.46436, 4.227241, 9.227917], [-1.46436, 2.536345, 10.484612], [-1.46436, 4.227241, 11.741307], [-1.46436, 4.227241, 13.476302], [-0.0, 3.381793, 13.969224], [4.393078, 0.845449, 7.0], [2.928719, 1.690896, 7.492922], [2.928719, 1.690896, 9.227917], [2.928719, 0.0, 10.484612], [2.928719, 1.690896, 11.741307], [2.928719, 1.690896, 13.476302], [4.393078, 0.845449, 13.969224], [2.928719, 3.381793, 7.0], [1.464359, 4.227241, 7.492922], [1.464359, 4.227241, 9.227917], [1.464359, 2.536345, 10.484612], [1.464359, 4.227241, 11.741307], [1.464359, 4.227241, 13.476302], [2.928719, 3.381793, 13.969224], [2.262479, 0.17, 20.725605], [3.238719, 1.860897, 19.111411], [2.262479, 0.17, 17.254224], [-0.66624, 1.860897, 20.725605], [0.31, 3.551793, 19.111411], [-0.66624, 1.860897, 17.254224], [2.262479, 3.551793, 20.725605], [0.31, 0.17, 19.111411], [2.262479, 3.551793, 17.254224]]}, "relaxed": {"symbols": ["N", "Si", "N", "W", "N", "Si", "N", "N", "Si", "N", "W", "N", "Si", "N", "N", "Si", "N", "W", "N", "Si", "N", "N", "Si", "N", "W", "N", "Si", "N", "Se", "W", "Te", "Se", "W", "Te", "Se", "W", "Te"], "cell": [[5.857438, 0.0, 0.0], [-2.928719, 5.07269, 0.0], [0.0, 0.0, 27.999399]], "positions": [[1.464044, 0.845432, 7.000263], [-0.000312, 1.690895, 7.480937], [-0.000402, 1.690884, 9.220482], [-0.000296, 9.1e-05, 10.469166], [-0.001257, 1.691551, 11.718298], [-0.001593, 1.691442, 13.455945], [1.462099, 0.847001, 13.93361], [-0.000301, 3.381776, 7.0], [-1.464677, 4.227218, 7.480925], [-1.464717, 4.227288, 9.220407], [4.392655, 2.536445, 10.468701], [-1.463553, 4.227586, 11.717211], [-1.463661, 4.227889, 13.453837], [0.000471, 3.382741, 13.938895], [4.392785, 0.845433, 7.000212], [2.928411, 1.690903, 7.480918], [2.928351, 1.690932, 9.220275], [2.928582, -9e-05, 10.468379], [2.928348, 1.690223, 11.716577], [2.928139, 1.690242, 13.452513], [4.391141, 0.843874, 13.935683], [2.928417, 3.381783, 7.000161], [1.464069, 4.227222, 7.480919], [1.464195, 4.227158, 9.220427], [1.463707, 2.536213, 10.46887], [1.463802, 4.226921, 11.7176], [1.464693, 4.226565, 13.454668], [2.931311, 3.380702, 13.929697], [2.262948, 0.170848, 20.999387], [3.240745, 1.860672, 19.369488], [2.265517, 0.166489, 17.496034], [-0.666042, 1.860187, 20.999399], [0.310916, 3.551605, 19.373209], [-0.663057, 1.863446, 17.495489], [2.263953, 3.551709, 20.999329], [0.311935, 0.170555, 19.369924], [2.258129, 3.55299, 17.498077]]}}, "notes_on_the_results": {"warnings": ["One barrier is too near zero for this method to settle the type of alignment."]}, "run_times": ["r²SCAN+rVV10 relaxation of a free sheet in VASP, on 11×11 k-points (7 atoms): 219 s on 16 vCPUs (AMD EPYC).", "r²SCAN and HSE06 bands of a free sheet in VASP, on 18×18 k-points, 2 runs (3 to 7 atoms): 241 to 476 s each on 16 vCPUs (Intel Xeon).", "r²SCAN bands of a free sheet with spin–orbit coupling in VASP, on 36×36 k-points, 2 runs (3 to 7 atoms): 333 to 925 s each on 16 vCPUs (AMD EPYC).", "r²SCAN+rVV10 relaxation of a free sheet in VASP, on 9×9 k-points (3 atoms): 325 s on 16 vCPUs (Intel Xeon).", "r²SCAN+rVV10 search for the stack's spacing in VASP, on 4×4 k-points (37 atoms): 600 s on 16 vCPUs (AMD EPYC).", "r²SCAN+rVV10 relaxation of the stack in VASP, on 4×4 k-points (37 atoms): 1,387 s on 16 vCPUs (AMD EPYC).", "r²SCAN+rVV10 energy and dipole of the stack in VASP, on 4×4 k-points (37 atoms): 462 s on 16 vCPUs (AMD EPYC).", "r²SCAN+rVV10 energy and dipole of the stack's lower sheet in VASP, on 4×4 k-points (28 atoms): 372 s on 16 vCPUs (AMD EPYC).", "r²SCAN+rVV10 energy and dipole of the stack's upper sheet in VASP, on 4×4 k-points (9 atoms): 209 s on 16 vCPUs (AMD EPYC)."]}